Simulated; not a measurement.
{"formula": "Ca2CrHfO6", "space_group": "P2_1/c", "property": "band gap", "method": {"name": "HSE06, without phonons or spin–orbit coupling, but for the values that name the coupling", "program": "dft", "known_error": "In our tests on 44 magnetic insulators of 3d metals, HSE06 missed the measured gap, mostly an edge of absorption, by 0.7 eV on average, and was usually too wide."}, "notes": ["The least direct gap is taken within one spin.", "HSE06's band edges were sought on its k-mesh, at points where the ground state's bands lie at or near their edges, and where its own levels pointed to a narrower gap. So a place that symmetry doesn't fix is usually taken from those bands, and is only rough.", "That is with the moments along c, and is only an estimate, since a magnet's band edges may be other states in the two methods.", "Coordinates of k are in the reciprocal axes of the conventional cell.", "The remaining notes are on the crystal's structure and ground state.", "r²SCAN+U can choose the wrong magnetic order, or give one to a crystal that really has none."], "structure": {"cell": {"a": 5.425, "b": 5.566, "c": 9.377, "beta": 125}, "sites": [["Ca", "4e", 0.237, 0.0467, 0.7489], ["Cr", "2a", 0, 0, 0], ["Hf", "2d", 0.5, 0, 0.5], ["O", "4e", 0.1528, 0.2133, 0.4521], ["O", "4e", 0.2375, 0.6982, 0.4563], ["O", "4e", 0.3243, 0.0249, 0.2382]], "relaxed_in": "r²SCAN+U (U = 1 eV on Cr)", "starting_structure": "a calculated one from the Alexandria database"}, "values": {"band_gap_eV": 2.28, "gap_type": "indirect", "valence_top_at": "zone-boundary point k = (0.5, 0, 0)", "conduction_bottom_at": "Γ", "least_direct_gap_eV": 2.55, "least_direct_gap_at": "near k = (0, 0.33, 0)", "band_gap_with_spin_orbit_eV": 2.28, "sizes_of_the_largest_moments_within_atomic_spheres_μB": {"Cr": 1.7}}, "ground_state": {"method": "r²SCAN+U", "program": "dft", "energy_above_hull_meV_per_atom": 42, "band_gap_eV": 0.76, "band_gap_with_spin_orbit_eV": 0.76, "magnetic_order": "ferromagnetic"}, "notes_on_the_results": {"notes": ["Both edges belong to the majority spin.", "Spin–orbit coupling doesn't change the gap in r²SCAN+U on this structure, and so is taken not to change HSE06's."]}, "run_times": {"this_property": ["HSE06 single point with band energies (20 atoms, 36 k-points, bands at 8 k-points, spin-polarised): 1.9 min on 16 vCPUs (AMD EPYC)."]}}